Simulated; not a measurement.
{"formula": "AlPS4", "space_group": "I-4", "property": "large polarons", "method": {"name": "r²SCAN, by Fröhlich's model and Feynman's solution of it, from the band masses, the Born charges and the vibrations at Γ", "program": "dft", "known_error": "In our tests on six simple semiconductors and halides, the electrons' coupling lay within 20% of the value that follows from measurements in five (listed by Devreese, arXiv:cond-mat/0004497) and was half of it in CuCl (whose measured phonon we took from memory), and holes, edges of d or f bands and compounds of Pb, Bi or Po weren't tested."}, "notes": ["Masses are in electron masses, at the polar phonons' energy from each band edge, and α is the Fröhlich coupling. The model leaves out short-range forces, which can trap a carrier whatever its α.", "Here k is in the reciprocal vectors of the cell that is given.", "The remaining notes are on the crystal's structure and ground state.", "The gap in r²SCAN is typically 20 to 30% too narrow, by our tests."], "values": {"electron_frohlich_coupling": 1.1, "electron_polaron_binding_meV": 54, "electron_polaron_mass_m_e": 1.1, "hole_frohlich_coupling": null, "hole_polaron_binding_meV": null, "hole_polaron_mass_m_e": null, "mean_longitudinal_polar_phonon_meV": 49}, "structure": {"cell": {"a": 5.605, "c": 8.714}, "sites": [["Al", "2a", 0, 0, 0], ["P", "2c", 0, 0.5, 0.25], ["S", "8g", 0.221, 0.2802, 0.374]], "relaxed_in": "r²SCAN", "starting_structure": "a calculated one from the Open Quantum Materials Database"}, "ground_state": {"method": "r²SCAN", "program": "dft", "energy_above_hull_meV_per_atom": 15, "magnetic_order": "none"}, "notes_on_the_results": {"notes": ["ε∞ is 4.74 and ε₀ is 6.99, and 1/ε∞ − 1/ε₀, as a mean over directions, is 0.0678. The longitudinal polar modes that screen most lie between 25 and 72 meV.", "Electrons, at the zone-boundary point k = (0, 0, 1): the conductivity mass is 0.86, and α uses ⟨√m⟩² = 0.89. Summed over the polar modes, α is 1.10, and with a mean phonon of 49 meV the length √(ħ/2mω) is 9.3 Å. The polaron is bound by 54.3 meV, and its mass is 1.1.", "Holes, at the zone-boundary point k = (0.5, 0.5, 0): the conductivity mass is 1.1, and α uses ⟨√m⟩² = 1.2. Summed over the polar modes, α is 1.27, and with a mean phonon of 49 meV the length √(ħ/2mω) is 8.1 Å. The polaron is bound by 62.8 meV, and its mass is 1.4. By direction and band, the masses run from about 0.80 to 2.5 or more, so one mass stands for them only roughly. None of these numbers for the holes counts as a value, since in r²SCAN another valley at a point near k = (0.03, 0.64, 0), or a flat stretch of the band, lies within 0.05 eV of their edge, and the model leaves that out.", "The remaining notes are on the crystal's structure and ground state.", "The crystal lies 15 meV per atom above another structure of this formula, one from the Materials Project in space group P-42c."]}, "run_times": {"this_property": ["r²SCAN DFPT Γ-point phonons, permittivity and Born charges with their ground state (6 atoms, 4×4×4 k-mesh, further k-points of its own for the field's response): 31 s on 4 vCPUs (Intel Xeon).", "r²SCAN single point with band energies, 4 runs (6 atoms, 4×4×4 k-mesh): from 7 s (bands at 15 k-points) to 14 s (bands at 91 k-points) on 4 vCPUs (Intel Xeon), summing to 40 s.", "Together these used 4.7 vCPU-minutes."]}}